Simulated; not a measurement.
{"formula": "Mn2Ti3O8", "space_group": "C2/m", "property": "lattice thermal conductivity", "of": {"temperature_K": 600}, "method": {"name": "the phonons' Boltzmann equation with three-phonon, four-phonon and isotope scattering but none by spins, and wave-like tunnelling between branches, on forces from r²SCAN+U", "program": "The DFT code, phono3py 4.13 and FourPhonon 1.3, with our own scripts for the force constants", "known_error": "In our tests near 300 K, some in PBEsol, crystals that were too anharmonic for this method or had imaginary modes came out at 0.3 to 4 times the measured value."}, "notes": ["The crystal is taken as perfectly ordered, and any mixing of its elements on one kind of site, as in a solid solution, would usually lower the conductivity, and greatly if their masses differ widely.", "The forces are those of the antiferromagnetic state that was calculated, at 0 K. Heat that the spins carry is left out, and so is their scattering of phonons. That scattering would lower the lattice's part, above all where the spins are disordered. In our test at 300 K, MnF₂, MnO and MnTe, and NiO and Fe₂O₃ with a U, came out at 0.7 to 1.4 times their measured conductivities, but Cr₂O₃ at 3.4 times.", "An element's sites are numbered in the order in which the structure lists them.", "Wavevectors q are in the reciprocal axes of the conventional cell.", "The remaining notes are on the crystal's structure and ground state.", "In our tests on oxides of divalent Mn or Ni, the gap in r²SCAN with a U was mostly too narrow, by up to 1.8 eV.", "r²SCAN+U can choose the wrong magnetic order, or give one to a crystal that really has none."], "caution": "Some of these results are doubtful; see the notes after them.", "structure": {"cell": {"a": 10.562, "b": 5.985, "c": 5.001, "beta": 111.04}, "sites": [["Mn", "4i", 0.2795, 0, 0.845], ["Ti", "2a", 0, 0, 0], ["Ti", "4h", 0, 0.2661, 0.5], ["O", "4i", 0.1042, 0, 0.413], ["O", "4i", 0.3953, 0, 0.5705], ["O", "8j", 0.1116, 0.2245, 0.9016]], "relaxed_in": "r²SCAN+U (U = 1.7 eV on Mn and 1.4 eV on Ti)", "starting_structure": "a calculated one from the Alexandria database"}, "values": {"conductivity_W_per_m_K": null}, "ground_state": {"method": "r²SCAN+U", "program": "dft", "energy_above_hull_meV_per_atom": 35, "magnetic_order": "antiferromagnetic"}, "notes_on_the_results": {"notes": ["The conductivity isn't settled, since at 600 K the calculated widths of its phonons are on average 10.7% of their frequencies, and we trust this perturbation theory only up to 8%. The fitted force constants give no imaginary phonon.", "The solution itself came to 2.56 W/(m K), as a mean over directions. That and the figures below may be far off, and count as no values. In our tests, crystals that were too anharmonic mostly came out at 0.4 to 0.9 times their measured conductivities, but CuI at 4 times. The force constants were fitted to the forces in 54 randomly displaced supercells, with Born charges found by perturbation theory with PBEsol+U, on the crystal as relaxed in that, with a U of 3.9 eV on Mn.", "By direction, the solution came to 2.21 W/(m K) along a, 2.69 along b and 2.92 along c, and its principal values are 2.06, 2.69 and 2.93. The lowest lies 3° from the normal to b and c.", "The heat capacity is 3.38 MJ/(m³ K). In displacements as large as classical thermal motion's, the cubic forces are 20% of the harmonic ones. The strongest bonds set that figure, which says little of a loosely held atom. Over all the modes, most of which carry little heat, the phonons' widths are on average 10.7% of their frequencies. Four-phonon collisions make 18% of the scattering of those that carry the heat.", "Half of the heat is carried by phonons below 68 cm⁻¹, and nine tenths below 279, in a spectrum that reaches 734. Half is carried by free paths of over 8.9 nm, in modes that hold 0.43% of the heat capacity. Half is carried by phonons that are faster than 4.1 km/s, and half by those that live longer than 1.7 ps. These medians follow whichever modes still carry the heat, so more scattering can raise them.", "By frequency, in steps of 50 cm⁻¹ from zero, the shares of the heat are 28, 43, 9, 4, 3, 3, 2, 2 and 2%, with 4% above 450. By branch, counted from the lowest at each wavevector, the first 6 carry 18, 32, 25, 2, 2 and 1%, and the other 33 together 19%.", "These are the 8 modes with the largest shares of the heat on this mesh of 630 wavevectors, each with its number of equivalent wavevectors, its frequency, speed and lifetime, and their joint share: branch 3 at q = (1/5, 0, 0), ×2, 50 cm⁻¹, 7.3 km/s, 12 ps, 5.6%; branch 3 at q = (0, 0, 1/9), ×2, 61 cm⁻¹, 8.0 km/s, 6.1 ps, 4.2%; branch 3 at q = (0, 1/7, 0), ×2, 66 cm⁻¹, 7.8 km/s, 5.1 ps, 3.7%; branch 2 at q = (1/5, 0, −1/9), ×2, 32 cm⁻¹, 4.0 km/s, 20 ps, 3.5%; branch 2 at q = (1/5, 1/7, 0), ×4, 46 cm⁻¹, 5.1 km/s, 6.3 ps, 3.1%; branch 2 at q = (0, 1/7, 0), ×2, 35 cm⁻¹, 4.2 km/s, 12 ps, 2.7%; branch 3 at q = (1/5, 1/7, −1/9), ×4, 88 cm⁻¹, 7.0 km/s, 2.6 ps, 2.4%; branch 3 at q = (1/5, 0, −1/9), ×2, 65 cm⁻¹, 7.8 km/s, 3.5 ps, 2.3%. The modes nearest Γ also stand for the longer waves that the mesh misses, so their shares, and those of the lowest frequencies, depend on the mesh. The four-phonon rates are sampled at random, so the lifetime and share of a mode that is scattered mostly that way can be far off.", "It would be 14% higher without four-phonon scattering, the same with one isotope of each element, and 1% lower by relaxation times, which treat every collision as resisting the flow. Tunnelling between modes gives 41% of it, or 1.0 W/(m K), which is left out of the shares of the heat above. Our own correction for the longest sound waves, which phono3py's mesh samples poorly, gives 10% of the conductivity. In grains of 100 nm, whose walls scatter every phonon, it is 2.31 W/(m K), or 90% as much. That includes 1.0 W/(m K) of tunnelling, which was calculated again with the walls' scattering added to the modes' widths. Of the heat in those grains, tunnelling aside, half is carried below 75 cm⁻¹ and nine tenths below 315, and the lowest three branches carry 71%. With tunnelling, the conductivity within such a grain is 1.91 W/(m K) along a, 2.50 along b and 2.65 along c. Tunnelling isn't calculated again for the mean values without four-phonon scattering and with one isotope of each element, but is held at 1.0 W/(m K).", "By the fitted force constants, the lowest optical mode at Γ is 107 cm⁻¹, with 68% of its kinetic energy on Ti (68% on Ti2) and 29% on Mn; and the lowest mode of the waves that double the cell, at the zone-boundary point q = (1, 0, 0), is 37 cm⁻¹, moving the atoms mostly along c, with 41% of its kinetic energy on Ti (28% on Ti2 and 13% on Ti1), 40% on O (19% on O3 and 10% on O2) and 19% on Mn. Under 40 cm⁻¹ the fit can be off by tens of cm⁻¹, and can hide a weak instability. A mode can be low because its atoms are heavy, so these shares needn't show which atom is held most loosely.", "At 600 K its phonons are strongly damped. Heat then also shifts their frequencies, which is left out, and can change the value by a third or more.", "A separate calculation of its harmonic spectrum, by frozen waves, found no imaginary mode at its own wavevectors."]}, "run_times": {"this_property": ["Drawing of randomly displaced supercells: 2 s on 4 vCPUs (AMD EPYC).", "r²SCAN+U single point, 58 runs (spin-polarised): from 13 s (104 atoms, 1 k-point) to 84 s (130 atoms, 6 k-points) on 16 vCPUs (AMD EPYC), summing to 32 min.", "PBEsol+U single point, 2 runs (26 atoms, spin-polarised): 18 s (32 k-points) and 2.5 min (160 k-points) on 4 vCPUs.", "PBEsol+U relaxation (26 atoms, 32 k-points, spin-polarised, 6 steps): 28 s on 4 vCPUs (AMD EPYC 9R45).", "PBEsol+U single point with band energies, 2 runs (26 atoms, 160 k-points, spin-polarised): 43 s (bands at 21 k-points) and 94 s (bands at 77 k-points) on 4 vCPUs.", "PBEsol+U DFPT permittivity and Born charges with their ground state (26 atoms, 64 k-points, further k-points of its own for the field's response, spin-polarised): 85 s on 16 vCPUs (AMD EPYC).", "phono3py and FourPhonon, phonon Boltzmann transport with three-phonon scattering and randomly sampled four-phonon processes, after a fit of force constants to given forces (13 atoms, 630 three-phonon q-points): 8.1 min on 16 vCPUs (AMD EPYC).", "Together these used 11 vCPU-hours."]}}